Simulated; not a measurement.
{"material": "amorphous Al₃₅Y₂₃B₂₁Si₂₁ oxide", "family": "silicate glasses and oxynitrides", "design": {"base": "Al", "second": "Y", "second_percent": 23, "third": "B", "third_percent": 21, "fourth": "Si", "fourth_percent": 21, "nitrogen": 0}, "nominal_atomic_percent": {"Al": 13.44, "B": 8.06, "O": 61.61, "Si": 8.06, "Y": 8.83}, "method": "One cell of this glass, which learned potentials quenched from the melt and DFT then relaxed. One cell's values scatter about the glass's. Springs kept the hot anions from pairing. So fast a quench leaves more disorder than a real glass has, and the composition may really crystallise or unmix. VASP then calculated the cells in r²SCAN+rVV10 at one k-point, without spin. A cell counts as relaxed if no force is over 0.15 eV/Å. A learned potential proposes how the ions follow a strain or a field, and directions in which it slides are pinned. That can leave one cell's modulus a fifth too high. The moduli are Voigt's averages, an upper bound. Neighbours are counted within 1.32 times the cation's usual distance to its three nearest anions, and their means are over the cations. The mean bond length averages each kind of bond's median. The formation energy is from the elements' crystals and molecules, whose runs had their own cutoff and k-meshes, with no correction. The electrons' responses are plain r²SCAN's. The spectrum is of independent electrons on a finer mesh, with the empty bands raised by HSE06's shift. Tauc's line is fitted where α is 30,000 to 200,000 per cm, and no gap is given where it ends well below the cells' lowest transitions. The index is at 633 nm, from ε∞ in a finite field, with that spectrum's dispersion.", "check_against_measurements": {"summary": "Against measurements on dense films and bulk glasses of oxides and oxynitrides, this method's mean error, and its root-mean-square error in a change, were: density 1% low and 5% (45 cases); Young's modulus 18% low and 21% (29 cases); index 1% high and 3% (34 cases); dielectric constant κ 3% low and 37% (76 cases); Tauc gap 13% low and 23% (31 cases, and 1 with no value). Over amorphous materials of all sorts, they were 1% high and 2% for 50 bond lengths, and 1% high and 13% for 53 coordination numbers. No formation energy or thermal conductivity was compared.", "properties": {"density": {"bar": "met", "least_change_taken_as_resolved": "12%"}, "Young's modulus": {"bar": "missed, with an error in a change of 21% (23% among films), against a bar of 11% and 64% for predicting no change", "least_change_taken_as_resolved": "26%"}, "refractive index": {"bar": "missed, with an error in a change of 4.1% among films, against a bar of 3.5% and 19% for predicting no change", "least_change_taken_as_resolved": "7%"}, "dielectric constant κ": {"bar": "missed, with an error in a change of 37% (45% among films), against a bar of 15% and 90% for predicting no change", "least_change_taken_as_resolved": "45%"}, "Tauc gap": {"bar": "missed, with an error in a change of 23%, against a bar of 9% and 39% for predicting no change", "least_change_taken_as_resolved": "26%"}, "mean bond length": {"bar": "missed, with an error in a change of 2.7% among films, against a bar of 2% and 22% for predicting no change", "least_change_taken_as_resolved": "4%"}, "mean coordination number": {"bar": "missed, with an error in a change of 13% (15% among films), against a bar of 10% and 69% for predicting no change", "least_change_taken_as_resolved": "17%"}}}, "atoms_in_the_cell": {"Al": 13, "B": 8, "O": 61, "Si": 8, "Y": 9}, "density_g_per_cm3": 3.256, "youngs_modulus_gpa": 101.08, "mean_coordination": 4.553, "mean_bond_length_angstrom": 1.894, "formation_energy_ev_per_atom": -3.192, "static_dielectric_constant": 7.841, "refractive_index": 1.664, "tauc_gap_ev": 6.6, "bulk_modulus_gpa": 81.279, "shear_modulus_gpa": 39.096, "electronic_dielectric_constant": 2.726, "hse06_gap_between_levels_at_gamma_ev": 6.033, "failures": [], "structure_from_the_learned_potential": {"cubic_cell_side_angstrom": 10.769, "positions_angstrom": {"Al": [[9.519, 4.017, 8.444], [1.093, 5.173, 6.898], [4.712, 9.716, 4.608], [6.005, 0.389, 1.818], [9.577, 8.635, 4.927], [1.872, 9.684, 5.708], [6.19, 0.071, 7.009], [3.03, 6.916, 4.685], [5.485, 5.716, 5.049], [0.505, 2.544, 0.873], [6.916, 8.068, 6.435], [8.945, 10.218, 2.357], [8.901, 9.94, 7.592]], "B": [[1.105, 2.236, 8.842], [3.746, 5.403, 7.229], [8.506, 5.407, 10.633], [7.675, 4.458, 2.314], [0.669, 0.42, 2.45], [3.156, 1.246, 4.874], [8.541, 1.525, 6.135], [2.825, 3.388, 5.947]], "O": [[7.74, 0.767, 1.981], [1.951, 0.633, 5.125], [10.745, 4.615, 4.316], [4.707, 0.908, 7.367], [0.121, 6.806, 1.027], [5.669, 6.96, 10.387], [9.884, 6.968, 4.308], [7.243, 10.187, 8.242], [8.846, 9.09, 1.026], [8.021, 3.899, 7.547], [1.504, 3.62, 6.16], [4.023, 8.152, 1.633], [10.273, 5.447, 7.538], [4.712, 4.107, 0.337], [6.867, 6.737, 5.376], [1.763, 8.437, 9.889], [2.641, 5.808, 0.84], [8.527, 3.295, 2.28], [10.739, 2.743, 8.337], [1.238, 10.08, 2.003], [9.543, 9.018, 8.898], [6.221, 4.219, 5.522], [0.347, 9.195, 5.24], [0.907, 5.239, 9.894], [4.08, 6.266, 6.142], [1.455, 6.358, 5.626], [10.215, 0.446, 3.105], [8.546, 9.084, 3.61], [4.034, 8.041, 8.606], [7.936, 5.31, 3.386], [6.541, 7.529, 8.061], [5.989, 9.812, 0.631], [3.145, 2.637, 4.846], [1.683, 6.79, 3.323], [5.511, 9.853, 3.01], [1.187, 1.71, 2.306], [9.358, 0.572, 6.664], [2.083, 1.613, 8.064], [0.607, 4.151, 1.531], [4.279, 2.497, 9.182], [4.999, 1.75, 1.666], [4.377, 6.155, 3.738], [2.484, 5.543, 7.892], [8.66, 6.68, 10.105], [5.878, 9.451, 5.917], [7.144, 1.438, 6.363], [3.809, 3.947, 6.725], [4.295, 0.603, 4.675], [3.243, 8.729, 4.83], [3.431, 10.526, 9.379], [9.039, 4.315, 10.084], [4.786, 5.454, 8.319], [6.232, 4.08, 2.259], [8.575, 8.661, 6.374], [2.138, 9.38, 7.393], [7.875, 5.367, 1.085], [9.076, 2.527, 5.352], [1.502, 2.485, 10.173], [9.739, 1.75, 0.527], [7.022, 2.517, 0.251], [6.487, 7.534, 2.072]], "Si": [[8.341, 2.153, 1.171], [1.023, 5.458, 0.726], [5.69, 3.073, 1.07], [0.513, 6.134, 4.267], [3.611, 1.167, 8.57], [5.233, 6.99, 8.856], [2.81, 9.097, 8.818], [5.495, 8.734, 1.764]], "Y": [[3.028, 4.269, 9.747], [0.32, 2.402, 4.435], [1.894, 8.194, 1.397], [10.665, 7.208, 9.296], [8.662, 7.165, 2.289], [7.582, 8.675, 10.016], [5.981, 3.187, 7.368], [4.874, 5.952, 1.561], [8.397, 4.803, 5.445]]}}, "structure_relaxed_by_dft": {"cubic_cell_side_angstrom": 10.753, "positions_angstrom": {"Al": [[9.502, 4.011, 8.43], [1.087, 5.169, 6.891], [4.716, 9.71, 4.604], [5.987, 0.387, 1.819], [9.563, 8.62, 4.936], [1.873, 9.686, 5.694], [6.191, 0.075, 7.002], [3.028, 6.918, 4.681], [5.48, 5.712, 5.03], [0.512, 2.516, 0.867], [6.915, 8.06, 6.427], [8.925, 10.212, 2.38], [8.912, 9.94, 7.594]], "B": [[1.104, 2.229, 8.817], [3.744, 5.396, 7.219], [8.482, 5.403, 10.62], [7.667, 4.447, 2.312], [0.668, 0.406, 2.463], [3.156, 1.257, 4.845], [8.529, 1.533, 6.121], [2.817, 3.389, 5.933]], "O": [[7.721, 0.764, 1.984], [1.945, 0.643, 5.098], [10.732, 4.611, 4.298], [4.698, 0.894, 7.352], [0.11, 6.781, 1.043], [5.663, 6.95, 10.38], [9.866, 6.958, 4.316], [7.247, 10.187, 8.238], [8.836, 9.09, 1.043], [8.003, 3.879, 7.541], [1.495, 3.616, 6.152], [4.012, 8.139, 1.622], [10.243, 5.439, 7.517], [4.705, 4.102, 0.331], [6.858, 6.732, 5.367], [1.759, 8.412, 9.864], [2.63, 5.79, 0.839], [8.532, 3.283, 2.266], [10.722, 2.744, 8.317], [1.213, 10.032, 2.031], [9.557, 9.025, 8.903], [6.208, 4.214, 5.507], [0.351, 9.168, 5.25], [0.895, 5.224, 9.874], [4.075, 6.257, 6.126], [1.454, 6.352, 5.621], [10.192, 0.463, 3.121], [8.529, 9.079, 3.628], [4.032, 8.029, 8.589], [7.934, 5.295, 3.385], [6.538, 7.527, 8.05], [5.976, 9.802, 0.624], [3.139, 2.651, 4.822], [1.688, 6.785, 3.319], [5.508, 9.833, 3.007], [1.198, 1.691, 2.299], [9.352, 0.581, 6.65], [2.09, 1.616, 8.036], [0.596, 4.123, 1.522], [4.281, 2.488, 9.175], [4.968, 1.736, 1.659], [4.374, 6.161, 3.727], [2.478, 5.539, 7.881], [8.648, 6.683, 10.101], [5.881, 9.441, 5.91], [7.132, 1.44, 6.345], [3.803, 3.939, 6.721], [4.298, 0.613, 4.653], [3.242, 8.73, 4.826], [3.424, 10.511, 9.383], [9.016, 4.311, 10.065], [4.787, 5.448, 8.305], [6.222, 4.055, 2.262], [8.573, 8.65, 6.389], [2.15, 9.385, 7.376], [7.846, 5.36, 1.085], [9.062, 2.539, 5.338], [1.502, 2.464, 10.151], [9.728, 1.72, 0.516], [7.007, 2.503, 0.248], [6.483, 7.526, 2.068]], "Si": [[8.331, 2.137, 1.163], [1.011, 5.435, 0.726], [5.667, 3.057, 1.07], [0.514, 6.132, 4.26], [3.61, 1.16, 8.558], [5.234, 6.981, 8.846], [2.81, 9.085, 8.804], [5.485, 8.72, 1.756]], "Y": [[3.026, 4.264, 9.727], [0.31, 2.405, 4.415], [1.887, 8.173, 1.382], [10.646, 7.199, 9.265], [8.654, 7.157, 2.285], [7.58, 8.683, 10.014], [5.963, 3.181, 7.352], [4.869, 5.938, 1.554], [8.387, 4.793, 5.44]]}}, "run_times": ["melt and quench on the learned potential PET-MAD-S 1.6 (with VASP's single points, to correct its pressure), 6 runs (99 atoms): 4,478 to 8,270 s each on 4 vCPUs (AMD EPYC).", "r²SCAN+rVV10 relaxation in VASP, 6 runs (99 atoms): 296 to 944 s each on 16 vCPUs (AMD EPYC, Intel Xeon).", "r²SCAN response to a field in VASP, 4 runs (99 atoms): 849 to 1,207 s each on 16 vCPUs (AMD EPYC, Intel Xeon).", "r²SCAN+rVV10 force constants in VASP, 4 runs (99 atoms): 468 to 596 s each on 16 vCPUs (AMD EPYC, Intel Xeon).", "r²SCAN+rVV10 elastic constants in VASP, 6 runs (99 atoms): 414 to 1,186 s each on 16 vCPUs (AMD EPYC).", "HSE06 levels in VASP, 4 runs (99 atoms): 126 to 269 s each on 16 vCPUs (AMD EPYC, Intel Xeon).", "r²SCAN optical spectrum in VASP, 4 runs (99 atoms): 272 to 604 s each on 16 vCPUs (AMD EPYC, Intel Xeon)."]}